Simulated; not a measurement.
{"formula": "V3O6(AsO4)", "space_group": "P-4m2", "property": "large polarons", "method": {"name": "r²SCAN+rVV10, by Fröhlich's model and Feynman's solution of it, from the band masses, the Born charges and the vibrations at Γ, with the response to a field in r²SCAN", "program": "dft", "known_error": "In our tests on six simple semiconductors and halides, the electrons' coupling lay within 20% of the value that follows from measurements in five (listed by Devreese, arXiv:cond-mat/0004497) and was half of it in CuCl (whose measured phonon we took from memory), and holes, edges of d or f bands and compounds of Pb, Bi or Po weren't tested."}, "notes": ["Spin–orbit coupling is left out. Where an edge is made of the levels of As, other than s levels, it can change that carrier's mass severalfold, and the other values change with the mass.", "Masses are in electron masses, at the polar phonons' energy from each band edge, and α is the Fröhlich coupling. The model leaves out short-range forces, which can trap a carrier whatever its α.", "The remaining notes are on the crystal's structure and ground state.", "The gap in r²SCAN+rVV10 is typically 20 to 30% too narrow, by our tests."], "caution": "Some of these results are doubtful; see the notes after them.", "structure": {"cell": {"a": 6.43, "c": 4.169}, "sites": [["V", "1a", 0, 0, 0], ["V", "2g", 0, 0.5, 0.1358], ["As", "1b", 0.5, 0.5, 0], ["O", "2g", 0, 0.5, 0.7573], ["O", "4j", 0.2169, 0, 0.7646], ["O", "4k", 0.2869, 0.5, 0.2358]], "relaxed_in": "r²SCAN+rVV10", "starting_structure": "a calculated one, made by putting other elements into a structure from the Materials Project or the Crystallography Open Database and relaxing it with the learned potential PET-OMat"}, "values": {"electron_frohlich_coupling": null, "electron_polaron_binding_meV": null, "electron_polaron_mass_m_e": null, "hole_frohlich_coupling": null, "hole_polaron_binding_meV": null, "hole_polaron_mass_m_e": null, "mean_longitudinal_polar_phonon_meV": null}, "ground_state": {"method": "r²SCAN+rVV10", "program": "dft", "energy_above_hull_meV_per_atom": 22, "magnetic_order": "none"}, "notes_on_the_results": {"notes": ["A vibration at Γ is imaginary, at 66i cm⁻¹, so the crystal would distort. That vibration's kinetic energy is 100% O.", "ε∞ is 4.92. What follows is for the undistorted crystal, and leaves out any vibration that stays imaginary with the long wave's own field. By the others, 1/ε∞ − 1/ε₀, as a mean over directions, is 0.153. The longitudinal polar modes that screen most lie between 40 and 128 meV. One mean stands for them only roughly. Of all this, only ε∞ counts as a value.", "Electrons, at Γ: the conductivity mass is 5.8, and α uses ⟨√m⟩² = 6.6. Summed over the polar modes, α is 5.27, and with a mean phonon of 79 meV the length √(ħ/2mω) is 2.7 Å. The polaron is bound by 450 meV, and its mass is 36. With the band's anisotropy, the coupling is taken to add to the polaron's mass as α = 5.85 would in a round band. By direction and band, the masses run from about 4.0 to 18 or more, so one mass stands for them only roughly. The polaron's binding and mass are unsure, and α is rough, since the length is too short for a model that treats the crystal as a continuum. None of these numbers for the electrons counts as a value, since the crystal would distort.", "Holes, at Γ: the conductivity mass is 1.9, and α uses ⟨√m⟩² = 2.0. Summed over the polar modes, α is 2.92, and with a mean phonon of 79 meV the length √(ħ/2mω) is 4.9 Å. The polaron is bound by 241 meV, and its mass is 3.7. So heavy a carrier, with so short a length, may really be a small polaron, which this model doesn't describe. None of these numbers for the holes counts as a value, since the crystal would distort."]}, "run_times": {"this_property": ["r²SCAN+rVV10 finite-difference Γ-point phonons with their ground state (14 atoms, 90 k-points): 39 s on 16 vCPUs (AMD EPYC).", "r²SCAN DFPT permittivity and Born charges with their ground state (14 atoms, 90 k-points, further k-points of its own for the field's response): 14 s on 16 vCPUs (AMD EPYC).", "r²SCAN+rVV10 single point with band energies (14 atoms, 48 k-points, bands at 49 k-points): 29 s on 4 vCPUs (Intel Xeon).", "Together these used 16 vCPU-minutes."]}}